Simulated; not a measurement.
{"formula": "Y3Mg3IrZn2", "space_group": "P-62m", "property": "Bader charges", "method": {"name": "r²SCAN, with Bader's analysis of the density", "program": "our DFT code", "known_error": "In our tests on over 100 crystals, our DFT code's and VASP's mean charges of an element differed by 0.01 e in the median, and by about 0.3 e at most, in perchlorates, where our DFT code's match a calculation with all the electrons."}, "notes": ["A Bader charge is not an oxidation state: in a salt it's usually smaller, and in an alloy it also counts how the atoms share the space.", "Our own script averages the atoms' charges, and gives any maximum of the density on a bond between two like atoms of a non-metal or metalloid to those atoms.", "Electrons between the atoms, as in an electride, count as an atom's unless the density has a maximum there.", "The values leave out spin–orbit coupling."], "values": {"mean_charges_e": {"Y": 1.53, "Mg": 1.35, "Ir": -4.02, "Zn": -2.31}, "mean_basin_volumes_Å3": {"Y": 18.2, "Mg": 8.1, "Ir": 47.5, "Zn": 36.7}}, "structure": {"cell": {"a": 7.305, "c": 4.326}, "sites": [["Y", "3f", 0.3993, 0, 0], ["Mg", "3g", 0.7642, 0, 0.5], ["Ir", "1a", 0, 0, 0], ["Zn", "2d", "1/3", "2/3", 0.5]], "relaxed_in": "r²SCAN", "starting_structure": "a calculated one from the Open Quantum Materials Database"}, "ground_state": {"method": "r²SCAN", "program": "our DFT code", "energy_above_hull_meV_per_atom": 43, "magnetic_order": "none"}, "run_times": {"this_property": ["Our DFT code, r²SCAN single point with Bader charges (9 atoms, 588 k-points): 30 s on 4 vCPUs (AMD EPYC)."]}}